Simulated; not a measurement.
{"case": "Pt in place of Ni at the interface of NiSi(010) on Si(001)", "method": "The results below are calculated by density functional theory, and not measured. Each follows the name of its functional. The learned potential PET-MAD relaxed 168 starting structures. From its lowest, r²SCAN in our DFT code (PAW, 500 eV, Gaussian smearing of 0.1 eV) relaxed 14 to 0.02 eV/Å on a shifted 3×3 k-mesh, and gave the listed sites' values on 6×6. The slab has a dipole correction. Its two ends are held, at the distance that PET-MAD's relaxation or else the clean cell gave, unless r²SCAN's stress across it was over 0.3 GPa and so reset that. HSE06, also in our DFT code, ran on the whole cell at r²SCAN's structures. Its value is its difference from r²SCAN on 4×4, added to r²SCAN's. Taking that on 3×3 instead moves the energies and shifts that are given by up to 0.01 eV. For 2 of HSE06's sites our DFT code warned that a state with a gap or unpaired electrons might lie lower, which wasn't pursued. Band edges are the bulk crystal's in the same functional, placed in the cell by the potential at its atoms. For the lower density, only each region's lowest site, and any undistorted rival of a distorted one, were relaxed again by r²SCAN in a wider cell, with spin where they had it and values on 3×3. The meshes leave a change of under about 0.03 eV between the densities unresolved. A site has spin only where a moment is given. Nothing has spin–orbit coupling.", "check_against_measurements": "This method failed its check against measurements: r²SCAN missed 14 segregation and partition energies at silicides and germanides by 0.46 eV (root mean square), against 0.28 eV for guessing zero, though nearly all of those rest on one study each and about half weren't at equilibrium. Its shifts at the lowest site missed 22 measured changes in the effective barrier, mostly at unknown densities of dopant, by 0.26 eV, against 0.29 eV for guessing no change, and had the right sign for only 11 of the 15 that were 0.1 eV or more. No measurement tested the segregation energy from the semiconductor's interior, which site is lowest, the barriers themselves, or any value in HSE06 or at the lower density.", "numerical_checks": "In 24 cases at contacts, r²SCAN single points in VASP came within 0.08 eV of our DFT code's for one segregation energy each and any shift, and a finer k-mesh moved those by up to 0.04 eV. A longer search found no lower site for that energy but for a form of Se in Si that only a dense sheet can take. A slab thinner by a fifth moved four dopants' energies at one contact by up to 0.07 eV from the semiconductor's interior and 0.13 eV from the metal's.", "limits": "This is one ordered interface at 0 K, with one dopant atom in each cell. It has no steps, dislocations, vacancies, clusters or second phases, which can dominate a real sample, and nothing tests whether so much of the dopant would dissolve.", "interface": "Calculated figures here are r²SCAN's, unless another method is named. NiSi (MnP type, space group Pnma, with a = 5.11, b = 3.35 and c = 5.57 Å before straining) is laid with its (010) face on Si(001), and its [0 0 1] direction along the semiconductor's [1 0 0]. The semiconductor has r²SCAN's own lattice, and the contact is strained to fit it, by −2.2% along that direction and +6.6% across it. This orientation was picked because it fits a small cell, and needn't be the one in which a real film grows. The Si ends in a plane of 4 Si. The next plane has 2 Si, and the one over it 4 Ni and 4 Si. At the interface, 2 Si lie off the contact's own sites, and are counted with it. The bonds from the semiconductor to the contact, up to 1.2 times the sum of the covalent radii, are 6 Si–Ni of 2.38 to 2.42 Å and 4 Si–Si of 2.37 to 2.39 Å. The slab has 29 Å of the semiconductor under 16 Å of the contact. The contact's far face is held on the strained crystal's sites, and is bare. Hydrogen closes every bond of the semiconductor's far face. The learned potential PET-MAD searched over where each crystal ends and how the two lie, with single atoms of Ni and Si added or removed, and r²SCAN relaxed 10 of its lowest structures. The lowest of those was taken. Short anneals with that potential then found no lower arrangement of the same atoms. The search may have missed a lower structure, and kept only abrupt ones, so any mixing or further reaction of the two crystals is left out. The structure wasn't compared with a measured one.", "definitions": "The segregation energy is that of the cell with Pt on the lowest site found at the interface, less that with it on the lowest found in one side's interior, both in place of Ni. It is negative where the dopant prefers the interface, which reaches from about 3.8 Å under the boundary to 4.1 Å over it. The boundary is the height at which Si, below, meets NiSi. The energies in sites count from that lowest site at the interface. Every cell is neutral and has one dopant, so in an interior too the dopants form a sheet. Its carriers can pass to the other side, 1 to 2 nm away, so that reference isn't a bulk crystal's at a set Fermi level. The shift is the doped cell's barrier for electrons less the clean cell's, from the electrostatic potential at the deep atoms of each side, so that it includes any band bending in the first 1 to 2 nm. The barrier for holes changes by as much the other way. A barrier lies between the Fermi level and a band edge of bulk Si, and is negative where the Fermi level is in that band. Pt was also tried in place of Si or as an interstitial, with DFT only where the potential put that near the lowest. Sites that replace different atoms are compared at the chemical potentials that the crystals Si and NiSi set.", "dopant_density_in_1e14_per_cm2": 1.69, "segregation_energy_eV": {"from the interior of NiSi": {"r2SCAN": -0.53, "HSE06": -0.55}}, "electron_barrier_shift_eV": {"r2SCAN": -0.02, "HSE06": 0.0}, "lowest_site_at_the_interface": {"relaxed_in": "r2SCAN", "place": "the second atomic layer of NiSi", "sort": "in place of Ni", "height_over_the_boundary_A": 1.2, "neighbours": "6 Si at 2.37 to 2.62 Å and 3 Ni at 2.81 to 2.87 Å", "replaces_atom": 87}, "barriers_eV": {"r2SCAN": {"clean": {"for electrons": 0.51, "for holes": 0.27}, "doped": {"for electrons": 0.49, "for holes": 0.29}}, "HSE06": {"clean": {"for electrons": 0.69, "for holes": 0.46}, "doped": {"for electrons": 0.69, "for holes": 0.46}}}, "at_a_lower_density_in_r2SCAN": {"dopant_density_in_1e14_per_cm2": 0.84, "segregation_energy_eV": {"from the interior of NiSi": -0.54}, "electron_barrier_shift_eV": -0.01, "neighbours_at_the_interface": "6 Si at 2.36 to 2.61 Å and 3 Ni at 2.81 to 2.88 Å"}, "over_all_sorts_of_site_in_r2SCAN": {"lowest_sort": {"at the interface": "in place of Ni", "inside Si": "in place of Si", "inside NiSi": "in place of Ni"}, "segregation_energy_eV": {"from the interior of Si": -1.96, "from the interior of NiSi": -0.53}, "electron_barrier_shift_eV": -0.02}, "sites": [{"relaxed_in": "r2SCAN", "place": "the interior of Si", "sort": "in place of Si", "height_over_the_boundary_A": -15.3, "neighbours": "4 Si at 2.35 Å", "replaces_atom": 43, "moment_muB": {"r2SCAN": 0.4}, "counts_as_the_interface": false, "energy_eV": {"r2SCAN": 1.96}, "raises_the_upper_ends_levels_against_the_lowers_by_eV": {"r2SCAN": 0.21}}, {"relaxed_in": "r2SCAN", "place": "the second atomic layer of NiSi", "sort": "in place of Ni", "height_over_the_boundary_A": 1.2, "neighbours": "6 Si at 2.37 to 2.62 Å and 3 Ni at 2.81 to 2.87 Å", "replaces_atom": 87, "counts_as_the_interface": true, "energy_eV": {"r2SCAN": 0.0, "HSE06": 0.0}, "electron_barrier_shift_eV": {"r2SCAN": -0.02, "HSE06": 0.0}}, {"relaxed_in": "r2SCAN", "place": "the second atomic layer of NiSi", "sort": "in place of Ni", "height_over_the_boundary_A": 1.7, "neighbours": "6 Si at 2.37 to 2.52 Å and 3 Ni at 2.69 to 2.86 Å", "replaces_atom": 90, "counts_as_the_interface": true, "energy_eV": {"r2SCAN": 0.71}, "electron_barrier_shift_eV": {"r2SCAN": 0.01}}, {"relaxed_in": "r2SCAN", "place": "the third atomic layer of NiSi", "sort": "in place of Ni", "height_over_the_boundary_A": 3.2, "neighbours": "6 Si at 2.36 to 2.54 Å and 4 Ni at 2.69 to 2.83 Å", "replaces_atom": 89, "counts_as_the_interface": true, "energy_eV": {"r2SCAN": 0.53}, "electron_barrier_shift_eV": {"r2SCAN": 0.0}}, {"relaxed_in": "r2SCAN", "place": "the third atomic layer of NiSi", "sort": "in place of Ni", "height_over_the_boundary_A": 3.3, "neighbours": "6 Si at 2.37 to 2.53 Å and 4 Ni at 2.64 to 2.84 Å", "replaces_atom": 88, "counts_as_the_interface": true, "energy_eV": {"r2SCAN": 0.7}, "electron_barrier_shift_eV": {"r2SCAN": -0.02}}, {"relaxed_in": "r2SCAN", "place": "the interior of NiSi", "sort": "in place of Ni", "height_over_the_boundary_A": 9.7, "neighbours": "6 Si at 2.38 to 2.52 Å and 4 Ni at 2.67 to 2.84 Å", "replaces_atom": 133, "counts_as_the_interface": false, "energy_eV": {"r2SCAN": 0.53, "HSE06": 0.55}}], "change_in_an_electrons_potential_energy": {"about": "In r²SCAN, with the dopant on that lowest site: the median over the other atoms in slices of 4 Å, against the deep atoms of Si.", "height_over_the_boundary_A": [-29, -26, -22, -18, -14, -10, -6, -2, 2, 6, 10, 14, 16], "eV": [0.0, 0.0, 0.0, 0.0, 0.0, 0.0, 0.0, 0.0, 0.0, 0.01, 0.02, 0.02, 0.02]}, "structures": {"about": "Cartesian positions in Å, both relaxed in r²SCAN. The doped one has the lowest site at the interface, and began from PET-MAD's relaxed structure. Atoms count from 1.", "cell": [[7.6993, 0.0, 0.0], [0.0, 7.6993, 0.0], [0.0, 0.0, 59.3897]], "boundary_z": 36.74, "held_atoms": [1, 2, 9, 10, 17, 18, 25, 26, 33, 34, 35, 36, 37, 38, 39, 40, 147, 148, 149, 150, 151, 152, 153, 154, 171, 172, 173, 174, 175, 176, 177, 178], "clean": ["Si 3.556 3.858 7.799", "Si 3.904 5.784 9.083", "Si 5.825 1.932 10.444", "Si 5.786 3.856 11.804", "Si 0.011 0.006 13.166", "Si 0.012 1.930 14.528", "Si 1.937 5.778 15.891", "Si 1.935 0.003 17.253", "Si 3.557 0.009 7.796", "Si 3.905 1.933 9.083", "Si 5.825 5.782 10.444", "Si 5.786 0.007 11.805", "Si 0.011 3.855 13.166", "Si 0.012 5.779 14.528", "Si 1.937 1.929 15.890", "Si 1.935 3.853 17.253", "Si 7.407 3.858 7.796", "Si 0.055 5.782 9.083", "Si 1.975 1.932 10.444", "Si 1.937 3.856 11.805", "Si 3.861 0.006 13.166", "Si 3.862 1.930 14.528", "Si 5.786 5.778 15.890", "Si 5.784 0.003 17.253", "Si 7.406 0.008 7.799", "Si 0.055 1.934 9.083", "Si 1.975 5.782 10.444", "Si 1.936 0.007 11.805", "Si 3.861 3.855 13.166", "Si 3.862 5.780 14.528", "Si 5.786 1.929 15.891", "Si 5.784 3.853 17.253", "H 2.082 3.857 7.602", "H 4.118 3.859 6.424", "H 2.084 0.009 7.591", "H 4.127 0.008 6.425", "H 0.279 3.859 6.425", "H 5.935 3.858 7.588", "H 5.932 0.008 7.600", "H 0.270 0.008 6.425", "Si 3.859 3.852 18.615", "Si 3.857 5.776 19.977", "Si 5.782 1.925 21.340", "Si 5.781 3.850 22.701", "Si 0.006 -0.002 24.063", "Si 0.001 1.922 25.426", "Si 1.928 5.769 26.794", "Si 1.928 0.003 28.147", "Si 3.855 3.844 29.509", "Si 3.859 0.002 18.615", "Si 3.858 1.926 19.977", "Si 5.782 5.775 21.338", "Si 5.780 -0.001 22.702", "Si 0.005 3.848 24.064", "Si 0.007 5.772 25.425", "Si 1.929 1.922 26.781", "Si 1.926 3.838 28.152", "Si 3.848 -0.007 29.513", "Si 0.009 3.852 18.615", "Si 0.008 5.776 19.977", "Si 1.932 1.925 21.338", "Si 1.931 3.848 22.702", "Si 3.855 -0.002 24.064", "Si 3.857 1.923 25.425", "Si 5.779 5.772 26.781", "Si 5.776 7.688 28.152", "Si -0.002 3.842 29.513", "Si 0.010 0.002 18.615", "Si 0.008 1.926 19.977", "Si 1.932 5.774 21.340", "Si 1.931 0.001 22.701", "Si 3.856 3.848 24.063", "Si 3.851 5.772 25.426", "Si 5.778 1.919 26.794", "Si 5.778 3.852 28.147", "Si 0.005 -0.005 29.509", "Si 3.829 5.765 30.875", "Si 5.771 1.904 32.279", "Si 5.777 3.892 33.576", "Si 0.016 0.007 34.948", "Si 7.343 1.905 36.366", "Si 3.870 1.921 30.871", "Si 5.776 5.771 32.189", "Si 5.762 7.633 33.616", "Si 7.671 3.826 34.983", "Si 0.278 5.784 36.328", "Ni 5.711 1.511 38.063", "Ni 5.641 5.404 40.013", "Ni 7.067 2.993 39.952", "Ni 7.149 6.713 38.418", "Si 4.907 7.123 38.496", "Si 7.265 0.743 39.878", "Si 0.269 5.192 39.936", "Si 5.413 3.681 38.493", "Ni 5.702 1.501 41.604", "Ni 5.645 5.414 43.167", "Ni 7.077 2.988 43.218", "Ni 7.123 6.811 41.546", "Si 4.842 7.041 41.595", "Si 7.313 0.703 43.198", "Si 0.212 5.178 43.202", "Si 5.453 3.766 41.587", "Si 5.757 5.413 37.058", "Si 7.679 1.916 30.875", "Si 1.922 5.754 32.279", "Si 1.927 0.042 33.577", "Si 3.866 3.857 34.947", "Si 3.494 5.755 36.365", "Si 0.021 5.770 30.871", "Si 1.927 1.921 32.189", "Si 1.912 3.784 33.616", "Si 3.821 7.676 34.983", "Si 4.127 1.934 36.328", "Ni 1.861 5.361 38.063", "Ni 1.791 1.555 40.013", "Ni 3.217 6.843 39.952", "Ni 3.299 2.863 38.418", "Si 1.058 3.274 38.496", "Si 3.416 4.592 39.878", "Si 4.119 1.342 39.936", "Si 1.563 7.531 38.493", "Ni 1.852 5.351 41.604", "Ni 1.795 1.564 43.167", "Ni 3.227 6.838 43.218", "Ni 3.274 2.961 41.546", "Si 0.992 3.191 41.595", "Si 3.464 4.552 43.198", "Si 4.061 1.329 43.202", "Si 1.604 7.615 41.587", "Si 1.907 1.563 37.058", "Ni 1.836 5.368 44.813", "Ni 1.794 1.559 46.457", "Ni 3.224 6.838 46.417", "Ni 3.272 2.939 44.824", "Si 1.011 3.174 44.820", "Si 3.465 4.565 46.432", "Si 4.068 1.321 46.430", "Si 1.603 7.654 44.816", "Ni 1.843 5.353 48.039", "Ni 1.795 1.554 49.633", "Ni 3.222 6.834 49.646", "Ni 3.274 2.944 48.051", "Si 0.991 3.185 48.040", "Si 3.461 4.565 49.681", "Si 4.069 1.315 49.676", "Si 1.602 7.620 48.042", "Ni 1.846 5.352 51.273", "Ni 1.801 1.547 52.890", "Ni 3.231 6.826 52.890", "Ni 3.276 2.932 51.273", "Si 1.002 3.167 51.273", "Si 3.466 4.553 52.890", "Si 4.075 1.312 52.890", "Si 1.611 7.626 51.273", "Ni 5.685 1.518 44.813", "Ni 5.644 5.409 46.457", "Ni 7.074 2.988 46.417", "Ni 7.122 6.789 44.824", "Si 4.860 7.024 44.820", "Si 7.315 0.715 46.432", "Si 0.219 5.170 46.430", "Si 5.453 3.804 44.816", "Ni 5.693 1.503 48.039", "Ni 5.645 5.404 49.633", "Ni 7.072 2.984 49.646", "Ni 7.124 6.794 48.051", "Si 4.840 7.035 48.040", "Si 7.311 0.716 49.681", "Si 0.220 5.164 49.676", "Si 5.452 3.770 48.042", "Ni 5.695 1.502 51.273", "Ni 5.651 5.397 52.890", "Ni 7.080 2.977 52.890", "Ni 7.125 6.782 51.273", "Si 4.851 7.017 51.273", "Si 7.315 0.703 52.890", "Si 0.225 5.162 52.890", "Si 5.460 3.776 51.273"], "doped": ["Si 3.556 3.858 7.694", "Si 3.904 5.784 8.977", "Si 5.825 1.930 10.338", "Si 5.785 3.854 11.698", "Si 0.010 0.001 13.060", "Si 0.010 1.925 14.422", "Si 1.935 5.771 15.784", "Si 1.932 -0.004 17.146", "Si 3.557 0.009 7.691", "Si 3.905 1.933 8.977", "Si 5.824 5.779 10.338", "Si 5.785 0.004 11.698", "Si 0.010 3.851 13.060", "Si 0.011 5.774 14.422", "Si 1.935 1.922 15.784", "Si 1.933 3.845 17.146", "Si 7.407 3.858 7.691", "Si 0.055 5.782 8.978", "Si 1.975 1.930 10.337", "Si 1.936 3.853 11.698", "Si 3.860 0.001 13.060", "Si 3.860 1.925 14.422", "Si 5.784 5.772 15.784", "Si 5.782 -0.004 17.146", "Si 7.406 0.008 7.693", "Si 0.055 1.934 8.977", "Si 1.975 5.779 10.338", "Si 1.935 0.004 11.698", "Si 3.860 3.851 13.060", "Si 3.860 5.775 14.422", "Si 5.784 1.922 15.784", "Si 5.782 3.846 17.146", "H 2.082 3.857 7.496", "H 4.118 3.859 6.319", "H 2.084 0.009 7.485", "H 4.127 0.008 6.319", "H 0.279 3.859 6.320", "H 5.935 3.858 7.483", "H 5.932 0.008 7.494", "H 0.270 0.008 6.319", "Si 3.857 3.843 18.508", "Si 3.855 5.766 19.870", "Si 5.779 1.914 21.235", "Si 5.777 3.839 22.596", "Si 0.003 -0.015 23.956", "Si -0.002 1.908 25.318", "Si 1.924 5.756 26.691", "Si 1.923 -0.011 28.046", "Si 3.852 3.825 29.400", "Si 3.857 -0.007 18.509", "Si 3.855 1.917 19.871", "Si 5.779 5.764 21.232", "Si 5.777 -0.013 22.595", "Si 0.002 3.836 23.958", "Si 0.003 5.760 25.321", "Si 1.924 1.906 26.676", "Si 1.922 3.822 28.046", "Si 3.846 -0.020 29.412", "Si 0.007 3.843 18.508", "Si 0.005 5.766 19.870", "Si 1.929 1.915 21.232", "Si 1.927 3.838 22.596", "Si 3.851 -0.015 23.957", "Si 3.851 1.909 25.318", "Si 5.774 5.759 26.677", "Si 5.771 7.676 28.047", "Si -0.009 3.824 29.404", "Si 0.007 -0.007 18.509", "Si 0.005 1.917 19.871", "Si 1.929 5.763 21.233", "Si 1.927 -0.011 22.594", "Si 3.851 3.836 23.958", "Si 3.847 5.760 25.321", "Si 5.773 1.904 26.683", "Si 5.773 3.834 28.036", "Si -0.003 -0.018 29.408", "Si 3.828 5.745 30.763", "Si 5.770 1.894 32.187", "Si 5.771 3.879 33.497", "Si 0.022 -0.035 34.829", "Si 7.407 1.867 36.211", "Si 3.868 1.908 30.774", "Si 5.768 5.748 32.088", "Si 5.761 7.612 33.510", "Si 7.678 3.829 34.896", "Si 0.298 5.782 36.266", "Pt 5.703 1.477 37.935", "Ni 5.648 5.413 40.053", "Ni 7.084 3.013 39.932", "Ni 7.119 6.716 38.380", "Si 4.832 6.999 38.442", "Si 7.283 0.740 39.887", "Si 0.269 5.227 39.914", "Si 5.425 3.769 38.463", "Ni 5.710 1.502 41.601", "Ni 5.644 5.416 43.151", "Ni 7.079 2.990 43.228", "Ni 7.124 6.819 41.552", "Si 4.833 7.054 41.589", "Si 7.313 0.707 43.204", "Si 0.216 5.182 43.200", "Si 5.461 3.752 41.589", "Si 5.768 5.406 36.927", "Si 7.674 1.905 30.775", "Si 1.916 5.731 32.154", "Si 1.921 0.008 33.452", "Si 3.848 3.854 34.861", "Si 3.493 5.758 36.276", "Si 0.008 5.750 30.761", "Si 1.922 1.908 32.091", "Si 1.906 3.781 33.512", "Si 3.809 7.648 34.855", "Si 4.022 1.901 36.187", "Ni 1.875 5.409 38.004", "Ni 1.787 1.563 40.015", "Ni 3.197 6.840 39.940", "Ni 3.315 2.882 38.423", "Si 1.112 3.332 38.526", "Si 3.421 4.596 39.877", "Si 4.101 1.317 39.954", "Si 1.540 7.554 38.484", "Ni 1.850 5.356 41.593", "Ni 1.798 1.567 43.160", "Ni 3.229 6.841 43.221", "Ni 3.272 2.966 41.536", "Si 0.985 3.199 41.595", "Si 3.459 4.555 43.193", "Si 4.065 1.334 43.203", "Si 1.602 7.616 41.591", "Si 1.880 1.606 37.066", "Ni 1.836 5.371 44.817", "Ni 1.795 1.562 46.461", "Ni 3.225 6.839 46.418", "Ni 3.273 2.942 44.822", "Si 1.016 3.178 44.823", "Si 3.465 4.565 46.433", "Si 4.066 1.322 46.431", "Si 1.605 7.659 44.816", "Ni 1.844 5.354 48.040", "Ni 1.796 1.555 49.633", "Ni 3.223 6.836 49.647", "Ni 3.274 2.946 48.054", "Si 0.988 3.188 48.040", "Si 3.461 4.567 49.682", "Si 4.071 1.316 49.674", "Si 1.603 7.621 48.043", "Ni 1.846 5.352 51.273", "Ni 1.801 1.547 52.890", "Ni 3.231 6.826 52.890", "Ni 3.276 2.932 51.273", "Si 1.002 3.167 51.273", "Si 3.466 4.553 52.890", "Si 4.075 1.312 52.890", "Si 1.611 7.626 51.273", "Ni 5.683 1.522 44.820", "Ni 5.644 5.411 46.459", "Ni 7.074 2.992 46.412", "Ni 7.122 6.789 44.822", "Si 4.862 7.024 44.821", "Si 7.315 0.716 46.431", "Si 0.219 5.173 46.431", "Si 5.452 3.813 44.811", "Ni 5.694 1.505 48.035", "Ni 5.645 5.404 49.633", "Ni 7.071 2.985 49.647", "Ni 7.124 6.797 48.053", "Si 4.840 7.036 48.041", "Si 7.310 0.717 49.682", "Si 0.221 5.165 49.676", "Si 5.453 3.771 48.042", "Ni 5.695 1.502 51.273", "Ni 5.651 5.397 52.890", "Ni 7.080 2.977 52.890", "Ni 7.125 6.782 51.273", "Si 4.851 7.017 51.273", "Si 7.315 0.703 52.890", "Si 0.225 5.162 52.890", "Si 5.460 3.776 51.273"]}, "run_times": ["r²SCAN relaxation in our DFT code, 18 runs (178 to 356 atoms): 211 to 441 s each on 16 vCPUs (AMD EPYC, Intel Xeon).", "search of the dopant's sites with the learned potential PET-MAD (178 atoms): 565 s on 16 vCPUs (AMD EPYC).", "r²SCAN single point in our DFT code, 15 runs (2 to 178 atoms): 3 to 640 s each on 16 vCPUs (AMD EPYC, Intel Xeon).", "run in our DFT code that needed a larger machine (178 atoms): 677 s on 16 vCPUs (AMD EPYC).", "r²SCAN relaxation in our DFT code, 3 runs (178 to 356 atoms): 338 to 417 s each on 32 vCPUs (AMD EPYC).", "run in our DFT code that needed a larger machine (178 atoms): 777 s on 32 vCPUs (AMD EPYC).", "run in our DFT code that needed a larger machine (178 atoms): 632 s on 60 vCPUs (Intel Xeon).", "r²SCAN single point in our DFT code (178 atoms): 4,189 s on 60 vCPUs (Intel Xeon).", "HSE06 single point in our DFT code, 3 runs (178 atoms): 502 to 808 s each on 60 vCPUs (AMD EPYC, Intel Xeon).", "HSE06 single point in our DFT code, 3 runs (178 atoms): 417 to 602 s each on 32 vCPUs (AMD EPYC).", "r²SCAN single point in our DFT code, 3 runs (356 atoms): 265 to 416 s each on 32 vCPUs (AMD EPYC).", "r²SCAN band edges of a bulk crystal in our DFT code, 2 runs (2 atoms): 5 s each on 16 vCPUs (AMD EPYC).", "HSE06 band edges of a bulk crystal in our DFT code (2 atoms): 7 s on 16 vCPUs (AMD EPYC)."]}